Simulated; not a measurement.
{"formula": "BaTeF", "space_group": "C2/m", "property": "electric field gradients and quadrupole couplings", "method": {"name": "r²SCAN+rVV10", "program": "dft", "known_error": "In our tests on 74 crystals, 83 quadrupole couplings of various elements lay typically 10% from the measured ones, and within 25% four times in five, though small ones can be far off."}, "notes": ["The gradients are for atoms at rest. Vzz is the tensor's principal value of largest size. A coupling is the size of eQVzz/h, for the isotope's tabulated quadrupole moment Q (Stone, IAEA, INDC(NDS)-0833, 2021).", "Spin–orbit coupling is left out, which can move the gradients at and beside Te. In our tests it moved some heavy elements' by next to nothing, and Bi's in Bi₂Se₃ by over half.", "The remaining notes are on the crystal's structure and ground state.", "The gap in r²SCAN+rVV10 is typically 20 to 30% too narrow, by our tests."], "values": {"sites": {"Ba": {"Vzz_1e21_V_per_m2": 7.65, "asymmetry": 0.7, "Vzz_axis": "at 74° to its shortest bond (to F)", "isotope": "137Ba", "quadrupole_coupling_size_MHz": 43.6, "highest_NQR_line_MHz": 23.5}, "Te": {"Vzz_1e21_V_per_m2": 84.9, "asymmetry": 0.12}, "F": {"Vzz_1e21_V_per_m2": -0.92, "asymmetry": 0.19}}}, "structure": {"cell": {"a": 6.552, "b": 6.622, "c": 7.82, "beta": 102.62}, "sites": [["Ba", "4i", 0.2177, 0, 0.8233], ["Te", "4i", 0.332, 0, 0.3616], ["F", "4g", 0, 0.2354, 0]], "relaxed_in": "r²SCAN+rVV10", "starting_structure": "a guess, made by putting other elements into another crystal's structure, and relaxing or resizing it with learned potentials"}, "ground_state": {"method": "r²SCAN+rVV10", "program": "dft", "energy_above_hull_meV_per_atom": 30, "magnetic_order": "none"}, "run_times": {"this_property": ["r²SCAN+rVV10 single point with electric field gradients (6 atoms, 240 k-points): 12 s on 4 vCPUs (AMD EPYC)."]}}